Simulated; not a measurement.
{"formula": "La2Ir", "space_group": "P4_2/mnm", "property": "Mössbauer parameters", "of": {"nucleus": "193Ir"}, "method": {"name": "r²SCAN", "program": "dft", "known_error": "These runs use's own PAW data, which differ from the ground state's."}, "notes": ["Spin–orbit coupling is left out, which can move the gradients at and beside Ir. In our tests it moved some heavy elements' by next to nothing, and Bi's in Bi₂Se₃ by over half."], "caution": "The crystal's structure or ground state is in some doubt; see the notes after the results.", "values": {"sites": {"Ir": {"isomer_shift_mm_per_s": 3.71, "quadrupole_splitting_mm_per_s": -2.95, "Vzz_1e21_V_per_m2": -17.6, "asymmetry": 0.75, "Vzz_axis": "at right angles to c (towards a neighbouring La)"}}}, "structure": {"cell": {"a": 6.85, "c": 4.32}, "sites": [["La", "4f", 0.3068, 0.3068, 0], ["Ir", "2a", 0, 0, 0]], "relaxed_in": "r²SCAN", "starting_structure": "a calculated one from the Alexandria database"}, "ground_state": {"method": "r²SCAN", "program": "dft", "energy_above_hull_meV_per_atom": 6, "magnetic_order": "none"}, "notes_on_the_results": {"notes": ["The parameters are for atoms at rest. Velocities are for the γ ray of 73 keV. The splitting has the sign of eQVzz, for the ground level's tabulated quadrupole moment Q of +751 mb (Stone, IAEA, INDC(NDS)-0833, 2021).", "By Löwdin's projections in the DFT code, Ir's d orbitals hold 8.11 electrons, and dxy + dx²−y² − (dxz + dyz)/2 − dz² is +0.02, with z along the axis of Vzz. These counts move charge from anions to cations, so they compare only between sites with like neighbours, and to about 0.03 electron. A positive imbalance makes Vzz more positive, but uneven p orbitals, which aren't counted, often outweigh it.", "The isomer shift is against Ir metal, from the density at the nucleus by a straight line that is fitted to the measured shifts of 7 sites. So few sites make the known error itself unsure, and five of them are complex ions, which we calculated in salts of our own choice.", "The remaining notes are on the crystal's structure and ground state.", "The crystal's relaxation began in space group Pnnm with 6 atoms in the primitive cell, and ended within 0.03 Å of the higher symmetry of space group P4_2/mnm.", "The crystal lies 6 meV per atom above another structure of this formula, one from Alexandria in space group Pnma."]}, "run_times": {"this_property": ["r²SCAN single point with electric field gradients (6 atoms, 1,944 k-points): 4.0 min on 4 vCPUs (Intel Xeon).", "r²SCAN single point with electric field gradients on a coarser k-mesh as a check (6 atoms, 924 k-points): 52 s on 4 vCPUs (Intel Xeon).", "r²SCAN single point (6 atoms, 400 k-points): 22 s on 4 vCPUs (AMD EPYC).", "Together these used 21 vCPU-minutes."]}}